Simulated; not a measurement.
{"subject": "A step of wet etching: the Si–O bond of Si(OH)₂–O in the ring Si(OH)₂O(SiH₂O)₄, attacked in water by HF₂⁻ with NH₄⁺, with 3 further water molecules", "context": "The cluster is a free molecule that stands for one site of SiO₂, with no lattice to hold it. The etchant is met in buffered HF. Clusters and etchants are crossed systematically, so this needn't be a workable etch, and one step's rate isn't a film's etch rate.", "cluster_smiles": "O[Si:1]1(O)O[SiH2]O[SiH2]O[SiH2]O[SiH2][O:2]1", "etchant_smiles": "[F-:3].F.[NH4+]", "numbered_atoms": "1 is the centre, 2 leaves it, and 3 or an atom like it attacks. Protons on N, O, S and halogens are free to move, so the names are of the starting forms.", "total_charge": 0, "method": {"search": "A learned potential (OrbMol-v2), with a correction for the solvent that we fitted to DFT, searched at random for the complexes, intermediates and saddles, with protons passing directly or by way of the other molecules. It kept only paths on which the named etchant breaks the named bond, though a water may bind the centre too, and which leave the cluster's other bonds whole. So an attack by another of the molecules, on another bond or on a capping group may be faster. Most of that search ran on a quicker network that we taught to copy the potential, which then refined the lowest. All structures are closed shells, so no path by way of radicals, or of the solid's own electrons and holes, was searched.", "structures_and_vibrations": "B3LYP-D4 in PySCF, in a C-PCM continuum of water with SMD's radii (but at least 2 Å for metals), then converged the lowest candidates, followed each saddle downhill to both its ends by relaxations in short steps, and gave the vibrations, by differences of its forces. Its basis is def2-SVP on H to F, and def2-TZVP on heavier atoms without the main groups' f functions, with diffuse functions on N, chalcogens and halogens. Every structure, vibration and energy here is from DFT or beyond. ", "energies": "Final energies are single points by PySCF, in the def2-TZVPD basis with density fitting, in SMD's continuum of water at 25 °C, with SMD18's radii for Br and I and at least 2 Å for each metal. Elements past Kr have def2's scalar-relativistic core potentials, and there is no other relativity, no spin–orbit coupling and no counterpoise correction. The second continuum is C-PCM, with 1.2 times the van der Waals radii (1.32 Å for H, and at least 2.4 Å for metals) and no surface tensions. The values in a vacuum are on the same structures. There most ions with two or more negative charges don't bind their last electrons, which only the basis holds in. CCSD(T) is a composite estimate of its basis limit in a vacuum, with ωB97M-V's solvation energy added: Hartree–Fock in quadruple zeta, MP2's correlation extrapolated from triple and quadruple zeta (both by PySCF), and Psi4's DLPNO-CCSD(T) less its local MP2 in triple zeta, with its normal cut-offs, but for a tight one on pairs and looser ones on triples. The bases are jun-cc-pV(n+d)Z for H, B to F and Al to Cl, cc-pwCVnZ for the d block, and aug-cc-pwCVnZ less its highest diffuse shell for the heavier p block, with core potentials from Cu on. The d block's outer cores and the heavier p block's d shells are correlated, and other cores are frozen. On 14 small reactions of ours, the local approximation was 0.014 eV (0.6% of their mean size) from canonical CCSD(T) on average, and at most 0.04 eV (3%), and bound every complex a little too weakly.", "charges_and_bond_orders": "Charges, Wiberg's bond orders (both in intrinsic atomic orbitals) and frontier levels are ωB97M-V's in SMD. Atoms are numbered by their lines in that point's own structure, and angles are in degrees.", "free_energies": "A free energy adds to each method's energy the zero-point and thermal terms of a rigid rotor and harmonic oscillator, with Grimme's free-rotor entropy for soft modes, at 1 mol/L. Each state is the lowest arrangement that was found for it, with no symmetry number or entropy of conformers, so values are for one bond. Changes of conformer and of hydrogen bonds, the moves of protons away from an intermediate's centre or within the reactants' and products' complexes, and a metal's uptake of water are all taken to be fast.", "barriers_and_rates": "The barrier is the largest rise in free energy along the path, from the separate reactants, their complex, or any intermediate that is reached before that rise's top. B3LYP-D4, with estimated thermal terms, judges which minima off the path are so reached. But where such a minimum seemed deep enough to raise the barrier, and its way in lay within about 30 kJ/mol of that top, ωB97M-V at 25 °C settles it for all methods. Every method's barrier is along the path that is lowest by ωB97M-V, which needn't be its own lowest. Rates are Eyring's, with no tunnelling or recrossing. The continuum is that of pure water at 25 °C at every temperature, which is a rough stand-in for a hot or concentrated bath, and its own entropy is counted in the energy. Bringing molecules together costs a gas's entropy here, so a barrier from the separate reactants probably grows too fast with temperature, by roughly 15 kJ/mol in 100 K, and these rates give no reliable activation energy."}, "known_errors": "These calculations missed their check against measurements, in every method. On 31 measured rates of molecules in water, ωB97M-V's barriers are 13 kJ/mol (17%) off on average, which is over a hundredfold in rate. It orders 49 of 53 clearly different pairs of molecules' rates rightly, but its differences are about as far off as the measured ones are large. Against 19 etch rates of Si, Ge and their compounds, each taken as one site's barrier, it's 27 kJ/mol (30%) off, and orders only 16 of 21 clear pairs rightly, so it doesn't predict selectivities. Its 22 activation energies are 30 kJ/mol (51%) too low on average. No molecule tested an oxidation, fluoride's attack on Si, or any bond of Si or Ge but Si–O, and nothing tested HfO₂, ZrO₂, a low-k film or any III–V compound but AlN. For Si–O bonds, ωB97M-V's barriers are 13 kJ/mol (19%) too high on average for four methylsiloxanes with H₃O⁺ and OH⁻, but 30 (30%) too low against six etch rates of silica. In our own tests, three new searches in place of the one, with an earlier and less thorough way of following them up, moved 102 barriers by 4 kJ/mol (6%) on average, 13 of them by over 10, and by at most 26. Converging and vibrating the structures again in a triple-zeta basis on every atom moved 21 smaller cases' barriers by 1.2 kJ/mol (1.4%) on average, and by at most 4. The forces leave out the grid's response. Adding it, on a finer grid, moved 34 structures' free energies by 0.3 kJ/mol on average (0.4% of a typical barrier), and by at most 3.", "separate_reactants": {"about": "The zero of every level is the cluster alone at 1 mol/L, and the etchant together with its waters at 1 mol/L, each in the continuum. That leaves out the coming together of HF₂⁻ and NH₄⁺ from a dilute bath, whose free energy is +11 kJ/mol by ωB97M-V at 1 mol/L, from three waters round each.", "cluster": {"centre": "Si2", "centre's_charge": 1.96, "centre's_neighbours": [{"atoms": "Si2–O12", "group": "O(Si), which leaves", "length_ang": 1.628, "bond_order": 0.71, "charge": -1.02, "hydrogen_bonds_accepted": 0}, {"atoms": "Si2–O1", "group": "OH", "length_ang": 1.634, "bond_order": 0.75, "charge": -0.91, "hydrogen_bonds_accepted": 0, "angle_from_the_leaving_atom": 110}, {"atoms": "Si2–O3", "group": "OH", "length_ang": 1.625, "bond_order": 0.77, "charge": -0.91, "hydrogen_bonds_accepted": 0, "angle_from_the_leaving_atom": 111}, {"atoms": "Si2–O4", "group": "O(Si)", "length_ang": 1.622, "bond_order": 0.71, "charge": -1.02, "hydrogen_bonds_accepted": 0, "angle_from_the_leaving_atom": 109}], "highest_filled_eV": -10.848, "lowest_empty_eV": 0.76}, "etchant_with_its_waters": {"molecules": "HF₂⁻ + NH₄⁺ + 3 H₂O", "highest_filled_eV": -11.541}}, "mechanism": "associative: the centre takes a new group, and the bond breaks afterwards", "lowest_path_found": [{"point": "the reactants' complex", "molecules": "Si₅H₁₀O₇ + HF₂⁻ + NH₄⁺ + 3 H₂O", "free_energy_at_25_C_kJ_per_mol": {"ωB97M-V": 9.6, "PBE0-D3(BJ)": 2.9, "r²SCAN-D4": 2.5, "LC-ωPBE-D3(BJ)": 7.2, "ωB97M-V in C-PCM": 8.2}, "energy_without_thermal_terms_by_ωB97M-V_kJ_per_mol": -54.1, "centre": "Si2", "centre's_charge": 1.93, "centre's_neighbours": [{"atoms": "Si2–O12", "group": "O(Si), which leaves", "length_ang": 1.623, "bond_order": 0.72, "charge": -1.01, "hydrogen_bonds_accepted": 0}, {"atoms": "Si2–O1", "group": "OH", "length_ang": 1.63, "bond_order": 0.74, "charge": -0.91, "hydrogen_bonds_accepted": 1, "angle_from_the_leaving_atom": 107}, {"atoms": "Si2–O3", "group": "OH", "length_ang": 1.627, "bond_order": 0.77, "charge": -0.91, "hydrogen_bonds_accepted": 1, "angle_from_the_leaving_atom": 106}, {"atoms": "Si2–O4", "group": "O(Si)", "length_ang": 1.63, "bond_order": 0.72, "charge": -1.01, "hydrogen_bonds_accepted": 0, "angle_from_the_leaving_atom": 110}]}, {"point": "saddle 1", "what": "Between the two ends of its descents, Si2–F13 forms.", "unstable_mode_per_cm": "147i", "that_mode_mostly_changes": ["Si2–F13"], "free_energy_at_25_C_kJ_per_mol": {"ωB97M-V": 39.9, "PBE0-D3(BJ)": 45.7, "r²SCAN-D4": 37.9, "LC-ωPBE-D3(BJ)": 47.1, "ωB97M-V in C-PCM": 42.8}, "energy_without_thermal_terms_by_ωB97M-V_kJ_per_mol": -32.1, "centre": "Si2", "centre's_charge": 1.9, "centre's_neighbours": [{"atoms": "Si2–O12", "group": "O(Si), which leaves", "length_ang": 1.649, "bond_order": 0.67, "charge": -1.02, "hydrogen_bonds_accepted": 0}, {"atoms": "Si2–O1", "group": "OH", "length_ang": 1.649, "bond_order": 0.74, "charge": -0.91, "hydrogen_bonds_accepted": 0, "angle_from_the_leaving_atom": 116}, {"atoms": "Si2–O3", "group": "OH", "length_ang": 1.633, "bond_order": 0.76, "charge": -0.9, "hydrogen_bonds_accepted": 0, "angle_from_the_leaving_atom": 117}, {"atoms": "Si2–O4", "group": "O(Si)", "length_ang": 1.68, "bond_order": 0.62, "charge": -1.03, "hydrogen_bonds_accepted": 0, "angle_from_the_leaving_atom": 100}, {"atoms": "Si2–F13", "group": "F", "length_ang": 2.218, "bond_order": 0.21, "charge": -0.65, "hydrogen_bonds_accepted": 2, "angle_from_the_leaving_atom": 81}]}, {"point": "intermediate 1", "what": "an adduct", "molecules": "Si₅H₁₀O₇F⁻ + HF + NH₄⁺ + 3 H₂O", "free_energy_at_25_C_kJ_per_mol": {"ωB97M-V": 24.4, "PBE0-D3(BJ)": 26.3, "r²SCAN-D4": 19.5, "LC-ωPBE-D3(BJ)": 27.3, "ωB97M-V in C-PCM": 25.4}, "energy_without_thermal_terms_by_ωB97M-V_kJ_per_mol": -49.1, "centre": "Si2", "centre's_charge": 1.89, "centre's_neighbours": [{"atoms": "Si2–O12", "group": "O(Si), which leaves", "length_ang": 1.789, "bond_order": 0.51, "charge": -1.01, "hydrogen_bonds_accepted": 1}, {"atoms": "Si2–O1", "group": "OH", "length_ang": 1.687, "bond_order": 0.67, "charge": -0.88, "hydrogen_bonds_accepted": 1, "angle_from_the_leaving_atom": 91}, {"atoms": "Si2–O3", "group": "OH", "length_ang": 1.685, "bond_order": 0.68, "charge": -0.87, "hydrogen_bonds_accepted": 1, "angle_from_the_leaving_atom": 90}, {"atoms": "Si2–O4", "group": "O(Si)", "length_ang": 1.669, "bond_order": 0.65, "charge": -1.01, "hydrogen_bonds_accepted": 0, "angle_from_the_leaving_atom": 91}, {"atoms": "Si2–F13", "group": "F", "length_ang": 1.709, "bond_order": 0.49, "charge": -0.65, "hydrogen_bonds_accepted": 0, "angle_from_the_leaving_atom": 177}]}, {"point": "saddle 2", "what": "Between the two ends of its descents, H38 moves from F14 to O12.", "unstable_mode_per_cm": "117i", "that_mode_mostly_changes": ["O12–H38", "F14–H38"], "free_energy_at_25_C_kJ_per_mol": {"ωB97M-V": 28.9, "PBE0-D3(BJ)": 34.7, "r²SCAN-D4": 24.0, "LC-ωPBE-D3(BJ)": 32.9, "ωB97M-V in C-PCM": 34.2}, "energy_without_thermal_terms_by_ωB97M-V_kJ_per_mol": -44.1, "note": "By ωB97M-V, with the thermal terms, it lies under a neighbouring minimum, and so is no barrier from that side.", "centre": "Si2", "centre's_charge": 1.9, "centre's_neighbours": [{"atoms": "Si2–O12", "group": "OH(Si), which leaves", "length_ang": 1.898, "bond_order": 0.41, "charge": -0.92, "hydrogen_bonds_accepted": 0}, {"atoms": "Si2–O1", "group": "OH", "length_ang": 1.656, "bond_order": 0.71, "charge": -0.87, "hydrogen_bonds_accepted": 1, "angle_from_the_leaving_atom": 90}, {"atoms": "Si2–O3", "group": "OH", "length_ang": 1.665, "bond_order": 0.72, "charge": -0.9, "hydrogen_bonds_accepted": 0, "angle_from_the_leaving_atom": 89}, {"atoms": "Si2–O4", "group": "O(Si)", "length_ang": 1.662, "bond_order": 0.65, "charge": -1.01, "hydrogen_bonds_accepted": 0, "angle_from_the_leaving_atom": 86}, {"atoms": "Si2–F13", "group": "F", "length_ang": 1.691, "bond_order": 0.51, "charge": -0.64, "hydrogen_bonds_accepted": 0, "angle_from_the_leaving_atom": 179}], "other_changing_bonds": [{"atoms": "O12–H38", "length_ang": 1.218, "bond_order": 0.4}, {"atoms": "F14–H38", "length_ang": 1.132, "bond_order": 0.41}]}, {"point": "intermediate 2", "what": "an adduct", "molecules": "Si₅H₁₁O₇F + F⁻ + NH₄⁺ + 3 H₂O", "free_energy_at_25_C_kJ_per_mol": {"ωB97M-V": 29.5, "PBE0-D3(BJ)": 33.5, "r²SCAN-D4": 25.2, "LC-ωPBE-D3(BJ)": 32.2, "ωB97M-V in C-PCM": 32.1}, "energy_without_thermal_terms_by_ωB97M-V_kJ_per_mol": -38.1, "centre": "Si2", "centre's_charge": 1.91, "centre's_neighbours": [{"atoms": "Si2–O12", "group": "OH(Si), which leaves", "length_ang": 1.932, "bond_order": 0.38, "charge": -0.89, "hydrogen_bonds_accepted": 0}, {"atoms": "Si2–O1", "group": "OH", "length_ang": 1.667, "bond_order": 0.71, "charge": -0.88, "hydrogen_bonds_accepted": 1, "angle_from_the_leaving_atom": 88}, {"atoms": "Si2–O3", "group": "OH", "length_ang": 1.652, "bond_order": 0.73, "charge": -0.88, "hydrogen_bonds_accepted": 1, "angle_from_the_leaving_atom": 90}, {"atoms": "Si2–O4", "group": "O(Si)", "length_ang": 1.656, "bond_order": 0.66, "charge": -1.01, "hydrogen_bonds_accepted": 0, "angle_from_the_leaving_atom": 85}, {"atoms": "Si2–F13", "group": "F", "length_ang": 1.683, "bond_order": 0.52, "charge": -0.63, "hydrogen_bonds_accepted": 0, "angle_from_the_leaving_atom": 178}]}, {"point": "saddle 3", "what": "Between the two ends of its descents, Si2–O12 breaks.", "unstable_mode_per_cm": "123i", "that_mode_mostly_changes": ["Si2–O12"], "free_energy_at_25_C_kJ_per_mol": {"ωB97M-V": 39.5, "PBE0-D3(BJ)": 43.5, "r²SCAN-D4": 36.5, "LC-ωPBE-D3(BJ)": 43.6, "ωB97M-V in C-PCM": 41.4}, "energy_without_thermal_terms_by_ωB97M-V_kJ_per_mol": -34.1, "centre": "Si2", "centre's_charge": 1.93, "centre's_neighbours": [{"atoms": "Si2–O12", "group": "OH(Si), which leaves", "length_ang": 2.205, "bond_order": 0.23, "charge": -0.89, "hydrogen_bonds_accepted": 0}, {"atoms": "Si2–O1", "group": "OH", "length_ang": 1.649, "bond_order": 0.74, "charge": -0.88, "hydrogen_bonds_accepted": 1, "angle_from_the_leaving_atom": 83}, {"atoms": "Si2–O3", "group": "OH", "length_ang": 1.632, "bond_order": 0.76, "charge": -0.89, "hydrogen_bonds_accepted": 1, "angle_from_the_leaving_atom": 87}, {"atoms": "Si2–O4", "group": "O(Si)", "length_ang": 1.636, "bond_order": 0.69, "charge": -1.01, "hydrogen_bonds_accepted": 0, "angle_from_the_leaving_atom": 81}, {"atoms": "Si2–F13", "group": "F", "length_ang": 1.651, "bond_order": 0.56, "charge": -0.62, "hydrogen_bonds_accepted": 0, "angle_from_the_leaving_atom": 178}]}, {"point": "the products' complex", "molecules": "Si₅H₁₁O₇F + F⁻ + NH₄⁺ + 3 H₂O", "free_energy_at_25_C_kJ_per_mol": {"ωB97M-V": 14.0, "PBE0-D3(BJ)": 8.9, "r²SCAN-D4": 3.4, "LC-ωPBE-D3(BJ)": 16.4, "ωB97M-V in C-PCM": 12.0}, "energy_without_thermal_terms_by_ωB97M-V_kJ_per_mol": -56.1, "centre": "Si2", "centre's_charge": 1.98, "centre's_neighbours": [{"atoms": "Si2–O12", "group": "OH(Si), which leaves", "length_ang": 3.545, "bond_order": 0, "charge": -0.9, "hydrogen_bonds_accepted": 1}, {"atoms": "Si2–O1", "group": "OH", "length_ang": 1.603, "bond_order": 0.82, "charge": -0.94, "hydrogen_bonds_accepted": 0}, {"atoms": "Si2–O3", "group": "OH", "length_ang": 1.628, "bond_order": 0.76, "charge": -0.9, "hydrogen_bonds_accepted": 1}, {"atoms": "Si2–O4", "group": "O(Si)", "length_ang": 1.617, "bond_order": 0.73, "charge": -1.02, "hydrogen_bonds_accepted": 0}, {"atoms": "Si2–F13", "group": "F", "length_ang": 1.612, "bond_order": 0.62, "charge": -0.59, "hydrogen_bonds_accepted": 0}]}], "barrier": {"at_25_C_kJ_per_mol": {"ωB97M-V": 39.9, "PBE0-D3(BJ)": 45.7, "r²SCAN-D4": 37.9, "LC-ωPBE-D3(BJ)": 47.1, "ωB97M-V in C-PCM": 42.8}, "range_over_the_methods_kJ_per_mol": 9.2, "that_range_as_percent_of_ωB97M-V's_barrier": 23, "by_ωB97M-V_it_runs": "from the separate reactants to saddle 1", "its_parts_by_ωB97M-V_kJ_per_mol": {"energy_in_a_vacuum": -53.5, "the_continuum": 21.4, "zero_point_energy": 12.6, "thermal_enthalpy": -2.6, "minus_T_times_entropy": 61.9}, "the_same_rise_by_the_structures'_B3LYP-D4_kJ_per_mol": 46.5}, "rates": [{"celsius": 25, "barrier_by_ωB97M-V_kJ_per_mol": 39.9, "log10_of_the_rate_per_second_with_1_mol_per_L_of_etchant_with_its_parts_together": {"ωB97M-V": 5.8, "PBE0-D3(BJ)": 4.8, "r²SCAN-D4": 6.2, "LC-ωPBE-D3(BJ)": 4.5, "ωB97M-V in C-PCM": 5.3}}, {"celsius": 80, "barrier_by_ωB97M-V_kJ_per_mol": 51.3, "log10_of_the_rate_per_second_with_1_mol_per_L_of_etchant_with_its_parts_together": {"ωB97M-V": 5.3, "PBE0-D3(BJ)": 4.4, "r²SCAN-D4": 5.6, "LC-ωPBE-D3(BJ)": 4.2, "ωB97M-V in C-PCM": 4.8}}], "net_reaction": {"about": "That bond's reaction with the neutral reagent, between separate molecules in the continuum with no explicit water, each at 1 mol/L but for water, which is pure. Against eight measured equilibria, ωB97M-V's net reactions are 28 kJ/mol (109%) too favourable for the four in which HF replaces a borate's OH, and 6 (47%) off on average for the rest. Against the NBS tables (Wagman et al., J. Phys. Chem. Ref. Data 11, Suppl. 2, 1982), ωB97M-V in SMD hydrates a lone HF 14 kJ/mol (43%) too weakly, and a water 4 kJ/mol (16%) too strongly, which by itself makes the side with HF too high.", "smiles": "F + O[Si]1(O)O[SiH2]O[SiH2]O[SiH2]O[SiH2]O1 >> O[SiH2]O[SiH2]O[SiH2]O[SiH2]O[Si](O)(O)F", "free_energy_at_25_C_kJ_per_mol": {"ωB97M-V": -9.8, "PBE0-D3(BJ)": -8.6, "r²SCAN-D4": -14.4, "LC-ωPBE-D3(BJ)": -6.9, "CCSD(T)": -6.5, "ωB97M-V in C-PCM": -8.6}, "energy_without_thermal_terms_by_ωB97M-V_kJ_per_mol": -48.4}, "other_saddles_or_held_points": {"about": "These are the structures' own B3LYP-D4 energies, with no thermal terms, above the reactants' complex. None is on the paths above.", "list": [{"between": ["the products' complex", "intermediate 1"], "is_a_saddle": true, "energy_kJ_per_mol": 39.9, "changing_bonds_ang": ["Si–O 2.17", "O–H 1.05", "F–H 1.38"]}]}, "starts_in_the_search": 9899, "series": ["Si(OH)₂ in a ring of O and SiH₂, in which what changes is the ring's size", "Si(OH)₂–O in the ring Si(OH)₂O(SiH₂O)₄ with each etchant"], "structures_ang": {"the separate cluster": ["O -0.365 1.023 1.931", "Si 0.872 1.494 0.974", "O 1.691 2.681 1.723", "O 1.939 0.295 0.734", "Si 2.271 -1.304 0.605", "O 0.891 -2.122 0.268", "Si -0.700 -2.386 0.527", "O -1.535 -1.003 0.171", "Si -2.364 -0.320 -1.086", "O -1.320 0.528 -2.017", "Si -0.085 1.610 -2.015", "O 0.297 1.988 -0.466", "H -1.011 0.399 1.554", "H 1.243 3.515 1.929", "H 3.207 -1.499 -0.515", "H 2.822 -1.783 1.888", "H -1.144 -3.466 -0.373", "H -0.935 -2.683 1.951", "H -3.366 0.586 -0.496", "H -2.961 -1.382 -1.917", "H -0.524 2.843 -2.692", "H 1.077 0.986 -2.677"], "the reactants' complex": ["O -0.276 0.099 -0.151", "Si 0.127 -0.093 1.417", "O 0.706 -1.574 1.759", "O -1.161 0.234 2.360", "Si -2.348 1.353 2.565", "O -2.210 2.517 1.425", "Si -2.121 3.044 -0.120", "O -0.565 3.355 -0.512", "Si 0.788 3.028 -1.371", "O 1.970 2.482 -0.377", "Si 2.391 2.052 1.145", "O 1.330 0.951 1.731", "F 0.397 -3.214 -2.863", "F -1.424 -3.431 -1.464", "N 1.740 -0.978 -1.852", "O 3.157 -1.921 0.430", "O -0.692 -3.691 1.072", "O -2.472 -1.055 -0.983", "H -1.131 -0.306 -0.494", "H 0.154 -2.380 1.519", "H -3.652 0.674 2.434", "H -2.184 1.985 3.887", "H -2.867 4.314 -0.197", "H -2.675 2.025 -1.036", "H 1.258 4.289 -1.976", "H 0.510 2.008 -2.401", "H 2.354 3.231 2.032", "H 3.735 1.448 1.083", "H -2.842 -0.673 -1.793", "H 2.224 -0.380 -2.528", "H 1.320 -1.799 -2.329", "H 2.402 -1.306 -1.115", "H 0.981 -0.449 -1.377", "H 2.364 -1.852 1.008", "H 3.799 -1.303 0.813", "H -0.987 -3.617 0.129", "H -1.507 -3.785 1.588", "H -2.152 -1.959 -1.233", "H -0.442 -3.323 -2.225"], "saddle 1": ["O -2.107 -1.114 2.443", "Si -0.756 -0.738 1.575", "O -0.406 -1.521 0.185", "O 0.368 -1.505 2.560", "Si 1.460 -2.693 2.377", "O 2.567 -2.343 1.212", "Si 2.894 -1.819 -0.297", "O 2.707 -0.178 -0.384", "Si 3.233 1.155 0.435", "O 2.408 1.313 1.836", "Si 0.935 1.636 2.492", "O -0.236 0.821 1.702", "F -2.317 0.264 0.358", "F -3.349 2.371 -2.720", "N -1.038 2.307 -0.866", "O -1.237 -1.170 -2.430", "O 0.780 0.731 -2.343", "O -3.594 0.125 -1.811", "H -2.901 -0.728 2.041", "H -0.821 -1.303 -0.677", "H 0.800 -3.966 2.012", "H 2.205 -2.827 3.645", "H 1.998 -2.415 -1.302", "H 4.311 -2.137 -0.568", "H 4.661 0.993 0.771", "H 2.979 2.315 -0.441", "H 0.647 3.075 2.321", "H 1.000 1.258 3.917", "H -1.510 1.597 -0.256", "H -0.651 3.069 -0.304", "H -0.277 1.822 -1.397", "H 0.117 0.014 -2.459", "H -1.727 2.680 -1.533", "H -2.158 -0.828 -2.433", "H -1.244 -1.981 -2.960", "H -3.502 1.443 -2.362", "H 1.437 0.366 -1.721", "H -3.181 0.131 -0.888", "H -4.495 -0.222 -1.730"], "intermediate 1": ["O -0.897 0.009 -0.540", "Si -0.097 -0.800 0.706", "O 0.109 -0.119 2.234", "O 0.457 -2.348 0.423", "Si -0.162 -3.819 0.105", "O -1.147 -3.751 -1.212", "Si -1.305 -3.093 -2.702", "O 0.123 -2.467 -3.192", "Si 1.279 -1.316 -3.294", "O 2.313 -1.433 -2.036", "Si 2.733 -0.826 -0.559", "O 1.468 -0.112 0.177", "F -1.623 -1.366 1.225", "F -0.286 3.589 -0.932", "N -2.409 2.223 0.318", "O 1.482 2.603 0.322", "O 0.849 3.396 2.814", "O -1.479 1.933 2.994", "H -0.305 0.523 -1.108", "H 0.969 0.313 2.337", "H -0.970 -4.342 1.225", "H 0.976 -4.715 -0.188", "H -2.326 -2.027 -2.655", "H -1.683 -4.166 -3.642", "H 0.634 0.016 -3.284", "H 2.037 -1.554 -4.537", "H 3.755 0.223 -0.778", "H 3.310 -1.940 0.220", "H -2.094 1.302 -0.054", "H -3.399 2.387 0.113", "H 1.486 1.611 0.270", "H -1.816 2.942 -0.133", "H -2.239 2.227 1.346", "H 0.498 3.133 -0.393", "H 1.305 2.842 1.273", "H 1.451 3.108 3.517", "H -0.004 2.934 3.000", "H -1.993 1.795 3.804", "H -0.999 1.084 2.818"], "saddle 2": ["O -0.493 -0.624 -0.198", "Si 0.810 -1.204 0.643", "O 1.891 -2.230 -0.099", "O 1.082 -0.650 2.187", "Si 0.302 -0.641 3.620", "O -1.246 -0.136 3.425", "Si -2.367 0.681 2.559", "O -1.667 1.863 1.670", "Si -0.507 2.994 1.457", "O 0.973 2.326 1.624", "Si 2.283 1.568 0.996", "O 1.856 0.270 0.062", "F -0.104 -2.524 1.175", "F 2.172 0.480 -2.257", "N 0.924 -1.891 -3.067", "O -0.418 1.353 -2.119", "O -2.664 -1.955 -1.056", "O -1.667 -0.839 -3.402", "H -0.411 0.173 -0.767", "H 2.695 -1.810 -0.438", "H 0.260 -1.989 4.222", "H 1.013 0.311 4.496", "H -3.311 1.294 3.516", "H -3.058 -0.240 1.637", "H -0.644 4.040 2.491", "H -0.666 3.543 0.094", "H 3.171 1.186 2.106", "H 2.967 2.499 0.072", "H -2.153 -1.246 -2.648", "H 1.495 -1.036 -2.920", "H -0.075 -1.600 -3.225", "H 0.998 -2.472 -2.222", "H 1.272 -2.417 -3.875", "H 0.533 1.272 -2.338", "H -0.575 2.294 -1.945", "H -3.448 -1.549 -0.656", "H -1.893 -1.502 -0.626", "H 2.047 0.377 -1.136", "H -1.380 0.032 -3.054"], "intermediate 2": ["O 1.902 -0.613 1.612", "Si 0.352 -0.129 1.235", "O -0.454 -0.806 -0.038", "O -0.317 1.163 2.025", "Si -1.617 1.505 2.951", "O -2.992 1.041 2.185", "Si -3.728 0.681 0.769", "O -2.974 1.428 -0.477", "Si -2.212 2.727 -1.112", "O -0.853 3.054 -0.267", "Si 0.735 2.815 0.045", "O 1.118 1.194 0.054", "F -0.287 -1.269 2.296", "F 2.364 0.428 -1.800", "N 2.303 -3.196 0.373", "O 3.373 -2.028 -1.952", "O -0.483 -3.537 -0.159", "O -0.106 -0.167 -2.663", "H 2.611 -0.079 1.224", "H -0.357 -0.453 -0.955", "H -1.561 0.794 4.244", "H -1.640 2.968 3.143", "H -5.122 1.163 0.853", "H -3.669 -0.773 0.531", "H -3.090 3.911 -1.019", "H -1.869 2.399 -2.511", "H 1.068 3.455 1.325", "H 1.529 3.384 -1.064", "H 0.837 0.093 -2.554", "H 2.743 -2.866 -0.519", "H 2.838 -3.971 0.775", "H 1.320 -3.490 0.178", "H 2.279 -2.392 1.026", "H 2.998 -1.113 -1.913", "H 3.032 -2.405 -2.777", "H -0.685 -3.801 -1.070", "H -0.578 -2.553 -0.149", "H 1.737 0.823 -0.809", "H -0.543 0.613 -3.036"], "saddle 3": ["O 1.813 -0.682 1.677", "Si 0.245 -0.268 1.376", "O -0.517 -0.831 0.048", "O -0.336 1.086 2.086", "Si -1.622 1.616 2.949", "O -3.011 1.178 2.200", "Si -3.768 0.753 0.811", "O -3.020 1.434 -0.475", "Si -2.212 2.698 -1.126", "O -0.859 3.003 -0.264", "Si 0.743 2.819 0.026", "O 1.177 1.223 0.046", "F -0.396 -1.386 2.409", "F 2.344 0.374 -1.923", "N 2.345 -3.209 0.282", "O 3.489 -1.965 -1.947", "O -0.431 -3.578 -0.299", "O -0.120 -0.245 -2.529", "H 2.479 -0.104 1.277", "H -0.377 -0.474 -0.870", "H -1.625 1.011 4.296", "H -1.533 3.086 3.010", "H -5.157 1.246 0.890", "H -3.716 -0.712 0.646", "H -3.061 3.905 -1.074", "H -1.858 2.330 -2.513", "H 1.044 3.452 1.320", "H 1.502 3.450 -1.076", "H 0.835 0.015 -2.456", "H 2.805 -2.824 -0.580", "H 2.877 -4.003 0.650", "H 1.369 -3.499 0.051", "H 2.299 -2.451 0.984", "H 3.057 -1.067 -1.959", "H 3.253 -2.372 -2.795", "H -0.621 -3.776 -1.229", "H -0.578 -2.607 -0.210", "H 1.705 0.858 -0.777", "H -0.563 0.514 -2.935"], "the products' complex": ["O -1.130 -0.613 -0.638", "Si -0.962 -1.200 0.844", "O -0.037 -0.315 1.849", "O -0.438 -2.728 0.766", "Si -0.105 -4.052 -0.141", "O -0.824 -3.929 -1.603", "Si -1.021 -3.126 -3.016", "O 0.268 -2.171 -3.318", "Si 1.315 -0.976 -2.944", "O 2.006 -1.293 -1.496", "Si 2.979 -0.836 -0.259", "O 2.247 0.298 0.678", "F -2.387 -1.238 1.598", "F -1.125 1.845 -1.028", "N -2.575 2.775 0.956", "O 1.293 2.503 -0.254", "O 0.748 3.894 2.079", "O -0.913 1.949 3.103", "H -1.133 0.391 -0.814", "H 0.871 -0.078 1.508", "H -0.670 -5.229 0.545", "H 1.357 -4.158 -0.303", "H -2.254 -2.318 -2.950", "H -1.094 -4.131 -4.095", "H 0.617 0.322 -2.907", "H 2.367 -0.983 -3.983", "H 4.241 -0.305 -0.823", "H 3.206 -2.010 0.604", "H -3.509 2.351 0.951", "H -2.675 3.794 0.913", "H 1.924 1.181 0.275", "H -2.014 2.426 0.122", "H -2.077 2.510 1.833", "H 0.383 2.270 -0.581", "H 1.137 3.047 0.555", "H 1.535 4.020 2.629", "H 0.203 3.226 2.557", "H -0.604 1.078 2.756", "H -1.148 1.809 4.032"]}, "run_times": ["search by a learned potential (OrbMol-v2) plus a model of solvation (39 atoms): 1,133 s on 32 vCPUs (AMD EPYC).", "convergence of saddles, with the descents to their ends, by B3LYP-D4 in C-PCM water, in PySCF, 4 runs (39 atoms): 1,305 to 3,689 s each on 16 vCPUs (AMD EPYC, Intel Xeon).", "relaxation of the lowest candidates by B3LYP-D4 in C-PCM water, in PySCF, 6 runs (24 to 39 atoms): 132 to 1,377 s each on 16 vCPUs (AMD EPYC, Intel Xeon).", "vibrations by B3LYP-D4 in C-PCM water, in PySCF, 15 runs (24 to 39 atoms): 524 to 2,649 s each on 32 vCPUs (AMD EPYC, Intel Xeon).", "def2-TZVPD single points in PySCF, in four functionals in SMD water, and in ωB97M-V also in C-PCM and a vacuum, 9 runs (39 atoms): 756 to 1,239 s each on 16 vCPUs (AMD EPYC, Intel Xeon).", "search by a learned potential (OrbMol-v2) plus a model of solvation, 3 runs (17 to 24 atoms): 424 to 483 s each on 16 vCPUs (AMD EPYC, Intel Xeon).", "relaxation of the lowest candidates by B3LYP-D4 in C-PCM water, in PySCF (22 atoms): 421 s on 8 vCPUs (AMD EPYC).", "vibrations by B3LYP-D4 in C-PCM water, in PySCF, 2 runs (17 to 22 atoms): 161 to 723 s each on 16 vCPUs (AMD EPYC).", "relaxation of the lowest candidates by B3LYP-D4 in C-PCM water, in PySCF, 2 runs (2 to 17 atoms): 12 to 150 s each on 4 vCPUs (AMD EPYC).", "search by a learned potential (OrbMol-v2) plus a model of solvation (2 atoms): 11 s on 4 vCPUs (AMD EPYC).", "vibrations by B3LYP-D4 in C-PCM water, in PySCF (2 atoms): 7 s on 4 vCPUs (AMD EPYC).", "def2-TZVPD single points in PySCF, in four functionals in SMD water, and in ωB97M-V also in C-PCM and a vacuum, 3 runs (2 to 22 atoms): 11 to 1,274 s each on 4 vCPUs (AMD EPYC).", "def2-TZVPD single points in PySCF, in four functionals in SMD water, and in ωB97M-V also in C-PCM and a vacuum (24 atoms): 497 s on 8 vCPUs (AMD EPYC)."]}